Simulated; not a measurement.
{"formula": "CaNpVO6", "space_group": "P2_1/c", "property": "orbital make-up of the electronic states", "method": {"name": "r²SCAN+U (U = 1 eV on Np and 1 eV on V), with Löwdin's projections of the states", "program": "dft", "known_error": "We haven't tested it with a U on an f shell, and without a U another choice of orbitals often changes a share by 10 to 60% of itself, and typically moves a centre by 0.1 eV, or by 0.3 for an early metal's d and 0.7 for a metal's p."}, "notes": ["The DFT code projects the states on free atoms' orbitals, made orthogonal by Löwdin's method, and our own script averages over energy, so counts and shares are approximate.", "A shell's centre is the mean energy of the middle 80% of its filled states, over all its element's atoms, and its marks are the means around their 10% and 90% points. Its count includes its share of the bonds, so a formally empty shell has one too.", "What a shell has below the lowest energy that is counted, as in the 2s bands of N, O and F, is left out, so its count can be short.", "Energies are from the valence-band top, and states are counted down to −12 eV. A shell may have gaps between its marks, so its centre is a mean and needn't be a level. Weight in a distant band can pull a mark far out, and the centre too.", "The U lowers the filled states of the shell that it acts on and raises the empty ones, so these figures depend on its size.", "In reality the 5f states of Np are much changed by spin–orbit coupling and by correlation, which are left out, so their figures are only a rough guide.", "The shares of the highest filled and the lowest empty state are means over any states that are degenerate with them. Those within 0.3 eV can differ, since a flatter band nearby can outweigh that state.", "The rest of the states lies in shells that aren't named, such as most elements' outer s, or in no orbital, as between the atoms. Most metals' empty p shells aren't projected on, so their neighbours' counts and shares take in part of that weight.", "The empty d shell of Ca is projected on for the shares, and not for the counts.", "The d shells of Ca and Np are wide enough to take in part of the neighbours' states, so their weight in the filled states can be too high.", "The remaining notes are on the crystal's structure and ground state.", "The ground state's moments on neptunium are the spins alone, without the orbital moments that spin–orbit coupling brings. The real moments on neptunium, and their order, may be quite different, or they may vanish.", "With spin–orbit coupling a gap in r²SCAN+U is usually too narrow, so it needn't be nearer the real one than the gap without.", "r²SCAN+U can choose the wrong magnetic order, or give one to a crystal that really has none."], "caution": "The crystal's structure or ground state is in some doubt; see the notes after the results.", "structure": {"cell": {"a": 5.09, "b": 11.037, "c": 8.87, "beta": 95.89}, "sites": [["Ca", "4e", 0.236, 0.1927, 0.4907], ["Np", "4e", 0.2383, 0.5664, 0.3367], ["V", "4e", 0.2772, 0.665, 0.7169], ["O", "4e", 0.0482, 0.6112, 0.5746], ["O", "4e", 0.0488, 0.049, 0.312], ["O", "4e", 0.0953, 0.7239, 0.8493], ["O", "4e", 0.4078, 0.7012, 0.1605], ["O", "4e", 0.4576, 0.0823, 0.6987], ["O", "4e", 0.4594, 0.1142, 0.0356]], "relaxed_in": "r²SCAN+U (U = 1 eV on Np and 1 eV on V)", "starting_structure": "a calculated one from the Alexandria database"}, "values": {"filled_shells": {"Np 6d": {"electrons_per_atom": 1.5, "centre_eV": -4.01, "lower_mark_eV": -5.0, "upper_mark_eV": -2.3}, "Np 5f": {"electrons_per_atom": 3.7, "centre_eV": -1.17, "lower_mark_eV": -3.3, "upper_mark_eV": 0.0}, "V 3d": {"electrons_per_atom": 2.9, "centre_eV": -4.27, "lower_mark_eV": -5.0, "upper_mark_eV": -3.0}, "O 2p": {"electrons_per_atom": 4.7, "centre_eV": -3.11, "lower_mark_eV": -4.7, "upper_mark_eV": -1.6}}, "shares_within_0.3_eV_of_the_valence_band_top_percent": {"Np 5f": 89, "O 2p": 9, "V 3d": 1, "Np 6d": 1, "the rest": 1}, "shares_within_0.3_eV_of_the_conduction_band_bottom_percent": {"V 3d": 46, "Np 5f": 35, "O 2p": 15, "Ca 3d": 2, "Np 6d": 1, "the rest": 2}, "shares_of_the_highest_filled_state_percent": {"Np 5f": 83, "O 2p": 14, "Np 6d": 1, "V 3d": 1, "the rest": 1}, "shares_of_the_lowest_empty_state_percent": {"V 3d": 45, "Np 5f": 37, "O 2p": 13, "Ca 3d": 2, "Np 6d": 1, "the rest": 3}}, "ground_state": {"method": "r²SCAN+U", "program": "dft", "energy_above_hull_meV_per_atom": 32, "magnetic_order": "antiferromagnetic", "kind_of_order_is_decided_in_this_method": false}, "notes_on_the_results": {"notes": ["The remaining notes are on the crystal's structure and ground state.", "The crystal's relaxation began in space group P-31c with 18 atoms in the primitive cell, and didn't keep that symmetry.", "The magnetic order is undecided, since the states that were compared may fill their orbitals differently.", "Against the structure on which the magnetic orders were first compared, the lowest one's relaxation strains the crystal by up to 14.6% and shifts atoms by up to 1.01 Å.", "The electrons with a U may settle in several states, and this is the lowest that a search found in this cell. An order of f orbitals can distort a crystal far more here than it really does.", "The ground state's band edges weren't searched for again with spin–orbit coupling, so its gap with that may be too wide."]}, "run_times": {"this_property": ["r²SCAN+U single point with density of states, 2 runs (72 atoms, 3×3×3 k-mesh, 210-point k-mesh for the density of states, spin-polarised): 20 to 21 min each on 16 vCPUs (Intel Xeon).", "Of these, the runs added for the analysis of the shells (methods run: r²SCAN+U) used 5.3 vCPU-hours.", "Of these, the runs added for the analysis of the band edges (methods run: r²SCAN+U) used 5.5 vCPU-hours.", "A calculation may also rest on runs that weren't added for it."]}}